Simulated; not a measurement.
{"formula": "Sr2TeSe", "space_group": "R3m", "property": "band gap under pressure", "method": {"name": "r²SCAN+rVV10, from cells of slightly less and more volume with the shape and atoms relaxed, at 0 K", "program": "dft", "known_error": "In our tests of r²SCAN on nine mostly stiff crystals without moments, the gap's dE/d ln V was on average 1.0 eV from the measured one and its dE/dP 7 meV per GPa, though a soft crystal's error per GPa can be many times that."}, "notes": ["The slopes leave out spin–orbit coupling, which can change them.", "The remaining notes are on the crystal's structure and ground state.", "The gap in r²SCAN+rVV10 is typically 20 to 30% too narrow, by our tests.", "With spin–orbit coupling a gap in r²SCAN+rVV10 is usually too narrow, so it needn't be nearer the real one than the gap without."], "caution": "The crystal's structure or ground state is in some doubt; see the notes after the results.", "values": {"gap_slope_with_pressure_meV_per_GPa": -52.8, "gap_slope_with_log_volume_eV": 2.12, "least_direct_gap_slope_with_log_volume_eV": 1.6, "hydrostatic_bulk_modulus_GPa": 40.1}, "structure": {"cell": {"a": 4.475, "c": 23.44}, "sites": [["Sr", "3a", 0, 0, 0], ["Sr", "3a", 0, 0, 0.1783], ["Te", "3a", 0, 0, 0.4212], ["Se", "3a", 0, 0, 0.5907]], "relaxed_in": "r²SCAN+rVV10", "starting_structure": "a calculated one from the Alexandria database"}, "ground_state": {"method": "r²SCAN+rVV10", "program": "dft", "energy_above_hull_meV_per_atom": 97, "band_gap_eV": 2.14, "band_gap_with_spin_orbit_eV": 1.9, "magnetic_order": "none"}, "notes_on_the_results": {"notes": ["With 2% less and more volume (steps of 0.02 in ln V), and the shape and atoms relaxed, the pressure changes by +0.84 and −0.77 GPa, which is a bulk modulus of 40.1 GPa. Each 1% of volume changes a by 0.37% and c by 0.27%.", "The r²SCAN+rVV10 gap changes by −43 meV when squeezed and by +42 meV when stretched, so dE/d ln V is 2.12 eV and dE/dP is −52.8 meV per GPa.", "The least direct gap changes by −32 meV when squeezed and by +32 meV when stretched, so its dE/d ln V is 1.60 eV and its dE/dP is −40.0 meV per GPa.", "The remaining notes are on the crystal's structure and ground state.", "Another structure of this formula, one from Alexandria in space group R-3m, lies 80 meV per atom below the crystal."]}, "run_times": {"this_property": ["r²SCAN+rVV10 relaxation in a fixed cell, 5 runs (4 atoms, 338 k-points): from 16 s (1 step) to 26 s (3 steps) on 4 vCPUs (Intel Xeon), summing to 1.8 min.", "r²SCAN+rVV10 single point with band energies, 3 runs (4 atoms, bands at 40 k-points): from 12 s (64 k-points) to 14 s (75 k-points) on 4 vCPUs (Intel Xeon), summing to 39 s.", "Together these used 9.9 vCPU-minutes."]}}